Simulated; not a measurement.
{"formula": "La2H4Po", "space_group": "R-3m", "property": "refractive index and optical absorption", "method": {"name": "r²SCAN by independent particles, moved to HSE06's gap, without excitons, local fields, phonons or spin–orbit coupling", "program": "dft", "known_error": "In our tests on 54 crystals with direct gaps over 1.2 eV, it missed the refractive index measured below the gap by 3% on average, while Abbe numbers were about a quarter too high, and absorption near the edge was often only half the measured."}, "notes": ["r²SCAN misplaces the f levels of La, so the transitions from or to them are unreliable.", "The onsets share the error of HSE06's gap. We have no test against measurement on compounds of Po or At, and in our tests on 56 of Tl, Pb or Bi, HSE06 without spin–orbit coupling missed the measured gap by 0.5 eV on average, and was usually too wide.", "The remaining notes are on the crystal's structure and ground state.", "Nearly all the compounds of Po from which the hull is built are copies of like elements' compounds, so a missing competing phase is likelier than usual.", "Without spin–orbit coupling, the gap in r²SCAN of a compound of Pb, Bi or Po can be far wider than the real one, as it is in PbTe and Bi₂Te₃.", "With spin–orbit coupling a gap in r²SCAN is usually too narrow, so it needn't be nearer the real one than the gap without."], "caution": "Some of these results are doubtful; see the notes after them.", "structure": {"cell": {"a": 4.146, "c": 24.352}, "sites": [["La", "6c", 0, 0, 0.2371], ["H", "6c", 0, 0, 0.1369], ["H", "6c", 0, 0, 0.4361], ["Po", "3a", 0, 0, 0]], "relaxed_in": "r²SCAN", "starting_structure": "a guess, made by putting other elements into another crystal's structure, with its cell estimated from like compounds, by learned potentials and a fit to DFT's volumes"}, "values": {"refractive_index_at_long_wavelengths": 2.77, "electronic_permittivity": 7.7, "refractive_index_at_589_nm": 3.14, "refractive_index_at_589_nm_by_polarisation": {"across c": 3.11, "along c": 3.21}, "birefringence_at_long_wavelengths": 0.083, "birefringence_at_589_nm": 0.102, "abbe_number": null, "onset_of_direct_absorption_at_1_per_μm_eV": 2.44, "onset_above_band_gap_eV": 0.31, "onset_of_direct_absorption_at_10_per_μm_eV": 2.53, "direct_absorption_at_589_nm_per_μm": 0, "efficiency_of_an_ideal_solar_cell_0.5_μm_thick_by_direct_absorption_percent": 11.7}, "ground_state": {"method": "r²SCAN", "program": "dft", "energy_above_hull_meV_per_atom": 2, "magnetic_order": "none"}, "notes_on_the_results": {"notes": ["Every transition is moved up by 0.26 eV, which makes the least direct gap 2.43 eV, as in HSE06. The band gap in HSE06 is 2.13 eV, and without phonons nothing is absorbed between the two.", "The transition across r²SCAN's least direct gap, at Γ, is allowed: its Kane energy 2|p|²/m is 3.11 eV, as a mean over polarisations (4.7 across c and 0.00 along c). That is summed over the 2 transitions within about 0.03 eV of the lowest.", "The polarisations' onsets lie close together: their spread, from where one reaches 1 per μm to where all do, is 0.01 eV.", "Up to 9 eV, the mean ε₂, smoothed by 0.1 eV, has a peak of 13 at 5.0 eV.", "The mean index rises by 0.5956 from 656 to 486 nm, for an Abbe number of 3.6, which doesn't count, since the crystal absorbs at or near those wavelengths.", "Sunlight (AM1.5G) offers 11.9 mA/cm² above the band gap of 2.13 eV, of which a film 500 nm thick on a mirror, with no reflection at its front, absorbs 7.0 by direct transitions. With only the radiative loss of a perfect absorber with that gap, a film's efficiency would be 11.7%. With so indirect a gap a real film also absorbs with a phonon's help, as silicon does, and could be far more efficient.", "Spin–orbit coupling, which is left out, narrows the least direct gap by 0.68 eV, and may move the onsets by as much. The absorption at 589 nm could then be much stronger. A solar cell's efficiency could be far from this one."]}, "run_times": {"this_property": ["HSE06 single point with band energies (7 atoms, 100 k-points, bands at 4 k-points): 16 s on 16 vCPUs (Intel Xeon).", "r²SCAN single point with independent-particle optics, 2 runs (7 atoms, 196 k-points): 10 s (1 k-point for the optics, 36 empty bands) and 5.2 min (49 empty bands, k·p interpolation between the k-points) on 4 vCPUs (Intel Xeon).", "Together these used 26 vCPU-minutes."]}}